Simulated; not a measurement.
{"formula": "BiPtTeO6", "space_group": "P-31c", "property": "phonon spectrum", "method": {"name": "harmonic phonons by finite displacements in r²SCAN", "program": "Our DFT code for the forces and phonopy 4.13 for the interpolation, with our own scripts for the force constants and sums", "known_error": "In our tests of r²SCAN, 11 of 136 crystals with a measured structure had an imaginary mode, and in 7 crystals whose lowest mode was at 20i to 73i cm⁻¹, VASP's lay within 9 cm⁻¹ of it."}, "notes": ["The force constants are from frozen waves at 4 distinct wavevectors, on a superlattice that is at least 10 Å across.", "The electrons are smeared by 0.15 eV, which weakens any anomaly that comes from the Fermi surface.", "The zone's boundary is listed only where a wave doubles the cell.", "In a metal an imaginary mode can depend on the functional: in our test on a compound without moments, one of about 70i cm⁻¹ in r²SCAN was a real 75 in PBEsol.", "The k-points can move a metal's low modes far: in our tests a denser mesh raised one by half in one metal, and made a large imaginary one real in another.", "The dispersion's lines are in the reciprocal axes of the conventional cell, and run from Γ up to the wave that doubles the primitive cell. A point with * is interpolated, which is least sure for the lowest branches, and can make a real mode imaginary.", "A negative frequency is an imaginary one.", "The vibrations are calculated without spin–orbit coupling, which can shift them with such heavy atoms."], "caution": "Some of these results are doubtful; see the notes after them.", "structure": {"cell": {"a": 5.342, "c": 10.027}, "sites": [["Bi", "2b", 0, 0, 0], ["Pt", "2c", "1/3", "2/3", 0.25], ["Te", "2d", "2/3", "1/3", 0.25], ["O", "12i", -0.0051, 0.359, 0.1414]], "relaxed_in": "r²SCAN", "starting_structure": "a calculated one from the Alexandria database"}, "values": {"has_imaginary_modes": true, "most_imaginary_frequency_cm-1": -273, "most_imaginary_at": "M", "highest_frequency_cm-1": 608, "optical_frequencies_at_gamma_cm-1": [-204, 76, 76, 77, 77, 92, 92, 103, 103, 153, 159, 163, 183, 206, 206, 228, 228, 257, 262, 262, 266, 269, 269, 282, 282, 305, 308, 308, 334, 382, 383, 411, 411, 419, 419, 442, 442, 444, 470, 470, 471, 471, 475, 475, 486, 510, 510, 541, 541, 578, 589], "frequencies_at_zone_boundary_cm-1": {"M": [-273, 15, 41, 66, 68, 71, 73, 76, 85, 92, 102, 104, 111, 114, 167, 187, 190, 202, 215, 218, 221, 235, 236, 249, 261, 269, 278, 299, 300, 310, 336, 339, 392, 398, 408, 410, 424, 440, 440, 451, 451, 459, 469, 470, 479, 482, 487, 491, 495, 509, 532, 538, 579, 586], "L": [-186, -186, 66, 66, 75, 75, 78, 78, 83, 83, 94, 94, 126, 126, 184, 184, 190, 190, 206, 206, 236, 236, 242, 242, 265, 265, 292, 292, 305, 305, 337, 337, 398, 398, 408, 408, 434, 434, 447, 447, 454, 454, 469, 469, 476, 476, 481, 481, 510, 510, 536, 536, 584, 584], "A": [-86, -86, 43, 43, 43, 43, 63, 63, 96, 96, 96, 96, 153, 153, 183, 183, 217, 217, 217, 217, 249, 249, 263, 263, 263, 263, 297, 297, 297, 297, 324, 324, 378, 378, 413, 413, 413, 413, 455, 455, 455, 455, 465, 465, 471, 471, 471, 471, 529, 529, 529, 529, 584, 584]}, "dispersion_cm-1": {"(ζ, 0, 0)": {"ζ = 0": [-204, 0, 0, 0, 76, 76, 77, 77, 92, 92, 103, 103, 153, 159, 163, 183, 206, 206, 228, 228, 257, 262, 262, 266, 269, 269, 282, 282, 305, 308, 308, 334, 382, 383, 411, 411, 419, 419, 442, 442, 444, 470, 470, 471, 471, 475, 475, 486, 510, 510, 541, 541, 578, 589], "ζ = 1/4*": [-181, -95, 27, 46, 60, 74, 79, 85, 89, 93, 97, 98, 132, 144, 144, 177, 193, 211, 217, 222, 231, 240, 247, 265, 266, 271, 286, 295, 296, 309, 323, 330, 397, 403, 405, 410, 410, 414, 440, 446, 455, 457, 459, 469, 474, 475, 483, 490, 515, 526, 536, 537, 581, 583], "ζ = 1/2": [-273, 15, 41, 66, 68, 71, 73, 76, 85, 92, 102, 104, 111, 114, 167, 187, 190, 202, 215, 218, 221, 235, 236, 249, 261, 269, 278, 299, 300, 310, 336, 339, 392, 398, 408, 410, 424, 440, 440, 451, 451, 459, 469, 470, 479, 482, 487, 491, 495, 509, 532, 538, 579, 586]}, "(ζ, ζ, 0)": {"ζ = 0": [-204, 0, 0, 0, 76, 76, 77, 77, 92, 92, 103, 103, 153, 159, 163, 183, 206, 206, 228, 228, 257, 262, 262, 266, 269, 269, 282, 282, 305, 308, 308, 334, 382, 383, 411, 411, 419, 419, 442, 442, 444, 470, 470, 471, 471, 475, 475, 486, 510, 510, 541, 541, 578, 589], "ζ = 1/3*": [-198, -198, 68, 68, 78, 80, 82, 82, 91, 91, 99, 112, 112, 113, 162, 162, 181, 181, 193, 195, 225, 251, 251, 251, 272, 272, 294, 294, 307, 307, 324, 325, 393, 400, 411, 411, 430, 430, 441, 451, 451, 462, 462, 464, 472, 472, 490, 494, 510, 510, 533, 533, 581, 600], "ζ = 1/2": [-273, 15, 41, 66, 68, 71, 73, 76, 85, 92, 102, 104, 111, 114, 167, 187, 190, 202, 215, 218, 221, 235, 236, 249, 261, 269, 278, 299, 300, 310, 336, 339, 392, 398, 408, 410, 424, 440, 440, 451, 451, 459, 469, 470, 479, 482, 487, 491, 495, 509, 532, 538, 579, 586]}, "(0, 0, ζ)": {"ζ = 0": [-204, 0, 0, 0, 76, 76, 77, 77, 92, 92, 103, 103, 153, 159, 163, 183, 206, 206, 228, 228, 257, 262, 262, 266, 269, 269, 282, 282, 305, 308, 308, 334, 382, 383, 411, 411, 419, 419, 442, 442, 444, 470, 470, 471, 471, 475, 475, 486, 510, 510, 541, 541, 578, 589], "ζ = 1/4*": [-172, 22, 22, 34, 61, 61, 74, 83, 88, 88, 102, 102, 151, 158, 172, 184, 209, 209, 225, 225, 253, 257, 262, 262, 266, 266, 287, 287, 305, 305, 313, 331, 380, 380, 411, 411, 416, 416, 446, 446, 450, 467, 467, 471, 471, 472, 472, 480, 517, 517, 538, 538, 580, 588], "ζ = 1/2": [-86, -86, 43, 43, 43, 43, 63, 63, 96, 96, 96, 96, 153, 153, 183, 183, 217, 217, 217, 217, 249, 249, 263, 263, 263, 263, 297, 297, 297, 297, 324, 324, 378, 378, 413, 413, 413, 413, 455, 455, 455, 455, 465, 465, 471, 471, 471, 471, 529, 529, 529, 529, 584, 584]}}, "density_of_states": {"bin_width_cm-1": 40, "percent_of_modes": [1, 8, 11, 4, 5, 8, 8, 8, 3, 3, 9, 14, 6, 5, 4, 0], "percent_imaginary": 3.6}, "mean_frequency_cm-1": null, "zero_point_energy_meV_per_atom": null, "vibrational_entropy_J_per_K_mol_atoms": null, "isochoric_heat_capacity_J_per_K_mol_atoms": null}, "ground_state": {"method": "r²SCAN", "program": "our DFT code", "energy_above_hull_meV_per_atom": 106, "magnetic_order": "none"}, "notes_on_the_results": {"notes": ["The imaginary modes weren't calculated again with more k-points, although too few can make one where the bands are steep.", "There are imaginary modes at 4 of the 4 wavevectors that were calculated. The lowest calculated mode is 273i cm⁻¹ at M. It has 90% of its kinetic energy on O, and moves the atoms mostly perpendicular to c. O moves furthest. So the crystal, as calculated, would distort at 0 K.", "The sums over the modes don't count as values, since they need every mode to be real. With every imaginary mode, which is 3.6% of all, taken as a real one of the same size, the sums over the zone give a mean frequency of 301 cm⁻¹, a zero-point energy of 55.9 meV per atom, and at 298 K an entropy of 23.3 and a heat capacity of 20.4 J/(K·mol of atoms). The lowest gap in the spectrum runs from 339 to 378 cm⁻¹.", "It's calculated as a metal, without LO–TO splitting, so if the real crystal has a gap, the top of each band of modes may be too low.", "The remaining notes are on the crystal's structure and ground state.", "Spin–orbit coupling takes the ground state's density of states at the Fermi level from 0.20 to 0.28 per eV per atom."]}, "run_times": {"this_property": ["Our DFT code, r²SCAN single point (18 atoms, 192 k-points): 26 s on 4 vCPUs (AMD EPYC).", "Our DFT code, r²SCAN single point, 47 runs: from 14 s (18 atoms, 192 k-points) to 61 s (36 atoms, 96 k-points) on 16 vCPUs (AMD EPYC), summing to 33 min.", "phonopy, phonon spectrum and thermal properties from given force constants (18 atoms): 3 s on 4 vCPUs (AMD EPYC).", "phonopy, phonon density of states from given force constants (18 atoms): 2 s on 4 vCPUs (AMD EPYC).", "phonopy, phonon dispersion from given force constants (18 atoms): 2 s on 4 vCPUs (AMD EPYC).", "Together these used 8.7 vCPU-hours."]}}